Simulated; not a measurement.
{"formula": "SrAuSi2", "space_group": "P2_1/m", "property": "optical response and colour of a metal", "method": {"name": "r²SCAN", "program": "dft", "known_error": "In our tests on 21 metals, its reflectance near 633 nm missed the measured one by 4 percentage points in the median, but by 19 to 28 in copper, TiN and AuAl₂, and in an earlier test by 38 in VN."}, "notes": ["The spectrum is that of independent particles, without local fields or spin–orbit coupling. The free electrons' damping isn't calculated, but taken as 0.1 eV. The transitions between bands are smeared by 0.1 eV, and their lifetimes, which would smooth peaks and dips, are left out.", "A reflectance is a flat surface's at normal incidence, and the colour is that of its mirror reflection in daylight. They and ε are means over polarisations. The film is free-standing and has that mean ε, and the sunlight is AM1.5G. The sphere is far smaller than the wavelength, and a value for a range is a mean over photon energy. The dip is the lowest clear local minimum from 390 to 750 nm, and its place is only rough.", "r²SCAN puts the filled d bands of Au too high, so any transitions from them begin too low, in a true metal by some tenths of an eV.", "The lowest plasmon is taken as the first energy at which ε₁ rises through zero with an ε₂ under 2, or under 5 if that zero is sharp. The strongest peak of energy loss can lie far higher. Over 8 eV ε₁ often grazes zero, so the plasmon can be many eV wide, and another zero could have counted. Its energy hasn't been tested against measurement."], "values": {"unscreened_plasma_energy_of_free_electrons_eV": 3.52, "least_unscreened_plasma_energy_over_polarisations_eV": 1.6, "polarisation_of_plasmon_and_onset": "in the direction in which the crystal conducts best", "lowest_plasmon_eV": 13.63, "interband_onset_eV": null, "reflectance_percent": {"450 nm": 46, "550 nm": 46, "633 nm": 51, "650 nm": 51}, "permittivity_at_633_nm": {"ε1": 3.7, "ε2": 19}, "dip_in_reflectance": {"wavelength_nm": 490, "reflectance_percent": 44}, "interband_ε2": {"0.5 eV": 12, "0.75 eV": 13, "1 eV": 19, "1.25 eV": 21, "1.5 eV": 20, "2 eV": 18, "3 eV": 15, "5 eV": 6.6}, "colour_CIELAB": {"L*": 74, "a*": 3, "b*": 1, "C*": 4}, "sunlight_absorbed_by_an_opaque_piece_percent": 49, "daylight_through_a_10_nm_film_percent": 27, "width_of_hyperbolic_range_eV": 0.36, "absorption_of_a_small_sphere_in_water_um2_per_um3": {"400 to 700 nm": 14, "700 to 1350 nm": 5.3}, "mean_interband_ε2_from_800_to_2500_nm": 17}, "structure": {"cell": {"a": 4.502, "b": 4.034, "c": 9.429, "beta": 100.84}, "sites": [["Sr", "2e", 0.0793, 0.25, 0.2015], ["Au", "2e", 0.3832, 0.25, 0.6608], ["Si", "2e", 0.467, 0.25, 0.9307], ["Si", "2e", 0.8173, 0.25, 0.5116]], "relaxed_in": "r²SCAN", "starting_structure": "a calculated one from the Alexandria database"}, "ground_state": {"method": "r²SCAN", "program": "dft", "energy_above_hull_meV_per_atom": 87, "magnetic_order": "none"}, "notes_on_the_results": {"notes": ["The free electrons' plasma energy is 3.52 eV (5.1 along b, 2.9 along a and 1.6 perpendicular to the ab plane). The plasmon is given for light polarised in the direction in which the crystal conducts best. That polarisation's ε₁ first rises through zero at 1.06 eV, but with an ε₂ of 15 that is too damped to count as a plasmon. The lowest zero that is sharp, or has little loss, is the plasmon at 13.63 eV.", "Up to 8 eV, the mean ε₂ of the transitions between bands has a local peak of 22 at 1.3 eV. For light polarised in the direction in which the crystal conducts best, the ε₂ of the transitions between bands is already over 1 at 0.3 eV, the lowest energy that is looked at, so no onset is given. A clear window, in which it stays under 1 just above the plasmon, is looked for only where the plasmon lies under 5 eV.", "At 633 nm, by axis, ε is −1.7 + 16i along b, 1.9 + 20i at 16° from a and 11 + 20i at 26° from c. Depending on the polarisation, the reflectance runs from 50 to 53%, a contrast of 3 points.", "The absorption of a small sphere of it in water has no strong, clear peak between 0.5 and 5 eV, but rises to 77 μm² per μm³ by 5 eV. The sphere's plasmon needs ε₁ near −3.5 and a small ε₂.", "From 0.50 eV to 0.86 eV the crystal is hyperbolic: ε₁ is negative for one polarisation and positive for another, and in both larger in size than ε₂. The loss matters least at 0.75 eV, where ε is −25 + 14i along b and 16 + 9.4i nearly perpendicular to the bc plane. Its lower end is set by the positive ε₁, and just beyond it ε is 21 + 21i along c. Its upper end is set by the negative ε₁, and just beyond it ε is −13 + 13i along b."]}, "run_times": {"this_property": ["r²SCAN single point with independent-particle optics (8 atoms, 360 k-points, 180-point k-mesh for the optics, 97 bands, k·p interpolation between the k-points): 81 s on 4 vCPUs (AMD EPYC)."]}}